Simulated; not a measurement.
{"formula": "InGa3O6", "space_group": "P-1", "property": "shifts of the vibrations at Γ with pressure", "method": {"name": "harmonic modes at Γ, from force constants by perturbation theory in r²SCAN, in cells with 2% less and more volume, with the shape and atoms relaxed", "program": "The DFT code, with our own scripts for the modes and their slopes", "known_error": "In our tests on 14 insulators without moments, half of 62 measured slopes, all under 10 cm⁻¹ per GPa, were met within 0.4, and nine in ten within 1.1."}, "notes": ["A Grüneisen parameter is −d ln ν/d ln V, and a slope is that times the frequency over the bulk modulus, both at zero pressure and 0 K.", "In our tests, two codes' Grüneisen parameters differed by up to 0.15 for lines above 170 cm⁻¹, and mostly by up to 0.4 for those from 90 to 150, and none under 90 was compared. For a line near 90 cm⁻¹ that pressure softens fast, they were −5.9 and −4.4.", "Polar modes are taken at their transverse frequencies.", "The cell's angles change too, so the axes' changes needn't add up to the volume's.", "The remaining notes are on the crystal's structure and ground state.", "The gap in r²SCAN is typically 20 to 30% too narrow, by our tests."], "structure": {"cell": {"a": 6.289, "b": 6.498, "c": 6.677, "alpha": 72, "beta": 61.95, "gamma": 75.79}, "sites": [["In", "2i", 0.0768, 0.3118, 0.195], ["Ga", "2i", 0.1081, 0.1729, 0.7089], ["Ga", "2i", 0.4052, 0.8117, 0.2941], ["Ga", "2i", 0.4222, 0.6883, 0.8169], ["O", "2i", 0.0628, 0.6664, 0.0614], ["O", "2i", 0.1295, 0.9665, 0.2635], ["O", "2i", 0.2392, 0.3233, 0.4042], ["O", "2i", 0.3013, 0.6778, 0.6035], ["O", "2i", 0.3683, 0.0101, 0.7688], ["O", "2i", 0.4555, 0.3527, 0.9321]], "relaxed_in": "r²SCAN", "starting_structure": "an ordered model of a disordered alloy, made by putting other elements into a structure from the Materials Project or the Crystallography Open Database and relaxing it with the learned potential PET-OMat"}, "values": {"highest_mode_slope_cm-1_per_GPa": 5.0, "highest_mode_gruneisen_parameter": 1.11, "least_gruneisen_parameter_of_modes_from_50_cm-1": -0.7, "modes": [{"frequency_cm-1": 85, "symmetry": "Ag", "allowed_in": "Raman", "gruneisen_parameter": -0.2, "slope_cm-1_per_GPa": -0.1, "kinetic_energy_and_motion": "In 53%, Ga 38%"}, {"frequency_cm-1": 107, "symmetry": "Ag", "allowed_in": "Raman", "gruneisen_parameter": -0.7, "slope_cm-1_per_GPa": -0.5, "kinetic_energy_and_motion": "Ga 77%, O 15%"}, {"frequency_cm-1": 113, "symmetry": "Au", "allowed_in": "infrared", "gruneisen_parameter": -0.2, "slope_cm-1_per_GPa": -0.1, "kinetic_energy_and_motion": "Ga 48%, In 41%"}, {"frequency_cm-1": 123, "symmetry": "Ag", "allowed_in": "Raman", "gruneisen_parameter": 0.3, "slope_cm-1_per_GPa": 0.2, "kinetic_energy_and_motion": "In 61%, Ga 29%"}, {"frequency_cm-1": 133, "symmetry": "Ag", "allowed_in": "Raman", "gruneisen_parameter": 0.8, "slope_cm-1_per_GPa": 0.7, "kinetic_energy_and_motion": "In 52%, Ga 38%"}, {"frequency_cm-1": 138, "symmetry": "Ag", "allowed_in": "Raman", "gruneisen_parameter": 0.8, "slope_cm-1_per_GPa": 0.7, "kinetic_energy_and_motion": "Ga 72%, In 21%"}, {"frequency_cm-1": 141, "symmetry": "Au", "allowed_in": "infrared", "gruneisen_parameter": -0.3, "slope_cm-1_per_GPa": -0.2, "kinetic_energy_and_motion": "Ga 59%, O 23%, In 17%"}, {"frequency_cm-1": 144, "symmetry": "Au", "allowed_in": "infrared", "gruneisen_parameter": 0.0, "slope_cm-1_per_GPa": 0.0, "kinetic_energy_and_motion": "Ga 53%, In 34%"}, {"frequency_cm-1": 159, "symmetry": "Ag", "allowed_in": "Raman", "gruneisen_parameter": 0.7, "slope_cm-1_per_GPa": 0.7, "kinetic_energy_and_motion": "Ga 85%"}, {"frequency_cm-1": 165, "symmetry": "Au", "allowed_in": "infrared", "gruneisen_parameter": 0.7, "slope_cm-1_per_GPa": 0.7, "kinetic_energy_and_motion": "In 43%, Ga 39%, O 18%"}, {"frequency_cm-1": 178, "symmetry": "Ag", "allowed_in": "Raman", "gruneisen_parameter": 0.36, "slope_cm-1_per_GPa": 0.4, "kinetic_energy_and_motion": "O 50%, Ga 37%"}, {"frequency_cm-1": 184, "symmetry": "Ag", "allowed_in": "Raman", "gruneisen_parameter": 0.93, "slope_cm-1_per_GPa": 1.1, "kinetic_energy_and_motion": "Ga 82%"}, {"frequency_cm-1": 188, "symmetry": "Au", "allowed_in": "infrared", "gruneisen_parameter": 0.4, "slope_cm-1_per_GPa": 0.5, "kinetic_energy_and_motion": "Ga 83%"}, {"frequency_cm-1": 194, "symmetry": "Ag", "allowed_in": "Raman", "gruneisen_parameter": 1.07, "slope_cm-1_per_GPa": 1.3, "kinetic_energy_and_motion": "Ga 85%"}, {"frequency_cm-1": 200, "symmetry": "Au", "allowed_in": "infrared", "gruneisen_parameter": -0.5, "slope_cm-1_per_GPa": -0.6, "kinetic_energy_and_motion": "O 61%, Ga 39%"}, {"frequency_cm-1": 235, "symmetry": "Au", "allowed_in": "infrared", "gruneisen_parameter": 0.35, "slope_cm-1_per_GPa": 0.5, "kinetic_energy_and_motion": "O 62%, Ga 34%"}, {"frequency_cm-1": 253, "symmetry": "Ag", "allowed_in": "Raman", "gruneisen_parameter": 0.57, "slope_cm-1_per_GPa": 0.9, "kinetic_energy_and_motion": "O 65%, Ga 24%"}, {"frequency_cm-1": 253, "symmetry": "Au", "allowed_in": "infrared", "gruneisen_parameter": 1.23, "slope_cm-1_per_GPa": 1.9, "kinetic_energy_and_motion": "Ga 66%, O 24%"}, {"frequency_cm-1": 267, "symmetry": "Ag", "allowed_in": "Raman", "gruneisen_parameter": 0.41, "slope_cm-1_per_GPa": 0.7, "kinetic_energy_and_motion": "O 89%"}, {"frequency_cm-1": 278, "symmetry": "Au", "allowed_in": "infrared", "gruneisen_parameter": 0.58, "slope_cm-1_per_GPa": 1.0, "kinetic_energy_and_motion": "Ga 49%, O 45%"}, {"frequency_cm-1": 282, "symmetry": "Ag", "allowed_in": "Raman", "gruneisen_parameter": 1.72, "slope_cm-1_per_GPa": 3.0, "kinetic_energy_and_motion": "Ga 56%, O 27%, In 17%"}, {"frequency_cm-1": 285, "symmetry": "Au", "allowed_in": "infrared", "gruneisen_parameter": -0.16, "slope_cm-1_per_GPa": -0.3, "kinetic_energy_and_motion": "O 75%, Ga 22%"}, {"frequency_cm-1": 310, "symmetry": "Ag", "allowed_in": "Raman", "gruneisen_parameter": 1.22, "slope_cm-1_per_GPa": 2.3, "kinetic_energy_and_motion": "Ga 68%, O 25%"}, {"frequency_cm-1": 310, "symmetry": "Au", "allowed_in": "infrared", "gruneisen_parameter": 1.58, "slope_cm-1_per_GPa": 3.0, "kinetic_energy_and_motion": "O 75%, Ga 22%"}, {"frequency_cm-1": 320, "symmetry": "Au", "allowed_in": "infrared", "gruneisen_parameter": 1.43, "slope_cm-1_per_GPa": 2.8, "kinetic_energy_and_motion": "O 53%, Ga 44%"}, {"frequency_cm-1": 324, "symmetry": "Ag", "allowed_in": "Raman", "gruneisen_parameter": 2.09, "slope_cm-1_per_GPa": 4.2, "kinetic_energy_and_motion": "O 54%, Ga 36%"}, {"frequency_cm-1": 329, "symmetry": "Au", "allowed_in": "infrared", "gruneisen_parameter": 0.73, "slope_cm-1_per_GPa": 1.5, "kinetic_energy_and_motion": "Ga 51%, O 36%"}, {"frequency_cm-1": 335, "symmetry": "Ag", "allowed_in": "Raman", "gruneisen_parameter": 1.73, "slope_cm-1_per_GPa": 3.6, "kinetic_energy_and_motion": "O 53%, Ga 36%"}, {"frequency_cm-1": 339, "symmetry": "Au", "allowed_in": "infrared", "gruneisen_parameter": 1.16, "slope_cm-1_per_GPa": 2.4, "kinetic_energy_and_motion": "Ga 49%, O 31%, In 20%"}, {"frequency_cm-1": 357, "symmetry": "Ag", "allowed_in": "Raman", "gruneisen_parameter": 1.2, "slope_cm-1_per_GPa": 2.6, "kinetic_energy_and_motion": "O 79%, Ga 15%"}, {"frequency_cm-1": 386, "symmetry": "Au", "allowed_in": "infrared", "gruneisen_parameter": 1.6, "slope_cm-1_per_GPa": 3.8, "kinetic_energy_and_motion": "O 92%; stretches Ga–O"}, {"frequency_cm-1": 387, "symmetry": "Ag", "allowed_in": "Raman", "gruneisen_parameter": 0.47, "slope_cm-1_per_GPa": 1.1, "kinetic_energy_and_motion": "O 84%"}, {"frequency_cm-1": 390, "symmetry": "Ag", "allowed_in": "Raman", "gruneisen_parameter": 1.13, "slope_cm-1_per_GPa": 2.7, "kinetic_energy_and_motion": "O 84%"}, {"frequency_cm-1": 402, "symmetry": "Au", "allowed_in": "infrared", "gruneisen_parameter": 1.54, "slope_cm-1_per_GPa": 3.8, "kinetic_energy_and_motion": "O 90%"}, {"frequency_cm-1": 434, "symmetry": "Ag", "allowed_in": "Raman", "gruneisen_parameter": 1.42, "slope_cm-1_per_GPa": 3.8, "kinetic_energy_and_motion": "O 86%"}, {"frequency_cm-1": 445, "symmetry": "Ag", "allowed_in": "Raman", "gruneisen_parameter": 1.09, "slope_cm-1_per_GPa": 3.0, "kinetic_energy_and_motion": "O 91%"}, {"frequency_cm-1": 458, "symmetry": "Au", "allowed_in": "infrared", "gruneisen_parameter": 1.02, "slope_cm-1_per_GPa": 2.9, "kinetic_energy_and_motion": "O 88%"}, {"frequency_cm-1": 465, "symmetry": "Au", "allowed_in": "infrared", "gruneisen_parameter": 1.06, "slope_cm-1_per_GPa": 3.0, "kinetic_energy_and_motion": "O 89%"}, {"frequency_cm-1": 482, "symmetry": "Ag", "allowed_in": "Raman", "gruneisen_parameter": 1.18, "slope_cm-1_per_GPa": 3.5, "kinetic_energy_and_motion": "O 90%"}, {"frequency_cm-1": 525, "symmetry": "Au", "allowed_in": "infrared", "gruneisen_parameter": 1.43, "slope_cm-1_per_GPa": 4.6, "kinetic_energy_and_motion": "O 90%; stretches Ga–O"}, {"frequency_cm-1": 567, "symmetry": "Au", "allowed_in": "infrared", "gruneisen_parameter": 1.88, "slope_cm-1_per_GPa": 6.6, "kinetic_energy_and_motion": "O 87%; stretches Ga–O"}, {"frequency_cm-1": 575, "symmetry": "Ag", "allowed_in": "Raman", "gruneisen_parameter": 1.0, "slope_cm-1_per_GPa": 3.5, "kinetic_energy_and_motion": "O 97%"}, {"frequency_cm-1": 579, "symmetry": "Ag", "allowed_in": "Raman", "gruneisen_parameter": 1.67, "slope_cm-1_per_GPa": 6.0, "kinetic_energy_and_motion": "O 89%; stretches Ga–O"}, {"frequency_cm-1": 587, "symmetry": "Ag", "allowed_in": "Raman", "gruneisen_parameter": 1.43, "slope_cm-1_per_GPa": 5.2, "kinetic_energy_and_motion": "O 92%; stretches Ga–O"}, {"frequency_cm-1": 598, "symmetry": "Au", "allowed_in": "infrared", "gruneisen_parameter": 1.51, "slope_cm-1_per_GPa": 5.6, "kinetic_energy_and_motion": "O 94%; stretches Ga–O"}, {"frequency_cm-1": 603, "symmetry": "Ag", "allowed_in": "Raman", "gruneisen_parameter": 1.34, "slope_cm-1_per_GPa": 5.0, "kinetic_energy_and_motion": "O 92%; stretches Ga–O"}, {"frequency_cm-1": 620, "symmetry": "Au", "allowed_in": "infrared", "gruneisen_parameter": 1.19, "slope_cm-1_per_GPa": 4.5, "kinetic_energy_and_motion": "O 96%; stretches Ga–O"}, {"frequency_cm-1": 622, "symmetry": "Ag", "allowed_in": "Raman", "gruneisen_parameter": 1.13, "slope_cm-1_per_GPa": 4.3, "kinetic_energy_and_motion": "O 88%; stretches Ga–O"}, {"frequency_cm-1": 629, "symmetry": "Au", "allowed_in": "infrared", "gruneisen_parameter": 1.06, "slope_cm-1_per_GPa": 4.1, "kinetic_energy_and_motion": "O 89%; stretches Ga–O"}, {"frequency_cm-1": 638, "symmetry": "Au", "allowed_in": "infrared", "gruneisen_parameter": 1.27, "slope_cm-1_per_GPa": 5.0, "kinetic_energy_and_motion": "O 95%; stretches Ga–O"}, {"frequency_cm-1": 641, "symmetry": "Ag", "allowed_in": "Raman", "gruneisen_parameter": 1.45, "slope_cm-1_per_GPa": 5.7, "kinetic_energy_and_motion": "O 90%; stretches Ga–O"}, {"frequency_cm-1": 685, "symmetry": "Ag", "allowed_in": "Raman", "gruneisen_parameter": 1.31, "slope_cm-1_per_GPa": 5.5, "kinetic_energy_and_motion": "O 92%; stretches Ga–O"}, {"frequency_cm-1": 694, "symmetry": "Au", "allowed_in": "infrared", "gruneisen_parameter": 1.21, "slope_cm-1_per_GPa": 5.2, "kinetic_energy_and_motion": "O 91%; stretches Ga–O"}, {"frequency_cm-1": 713, "symmetry": "Au", "allowed_in": "infrared", "gruneisen_parameter": 0.9, "slope_cm-1_per_GPa": 3.9, "kinetic_energy_and_motion": "O 97%; stretches Ga–O"}, {"frequency_cm-1": 724, "symmetry": "Ag", "allowed_in": "Raman", "gruneisen_parameter": 0.88, "slope_cm-1_per_GPa": 3.9, "kinetic_energy_and_motion": "O 97%; stretches Ga–O"}, {"frequency_cm-1": 729, "symmetry": "Au", "allowed_in": "infrared", "gruneisen_parameter": 1.11, "slope_cm-1_per_GPa": 5.0, "kinetic_energy_and_motion": "O 96%; stretches Ga–O"}, {"frequency_cm-1": 740, "symmetry": "Ag", "allowed_in": "Raman", "gruneisen_parameter": 1.11, "slope_cm-1_per_GPa": 5.0, "kinetic_energy_and_motion": "O 97%; stretches Ga–O"}], "bulk_modulus_GPa": 163, "percent_change_of_axes_for_1_percent_of_volume": {"a": 0.23, "b": 0.47, "c": 0.26}}, "ground_state": {"method": "r²SCAN", "program": "dft", "energy_above_hull_meV_per_atom": 12, "magnetic_order": "none"}, "notes_on_the_results": {"notes": ["A separate calculation of its harmonic spectrum, by frozen waves, found no imaginary mode at its own wavevectors."]}, "run_times": {"this_property": ["r²SCAN relaxation in a fixed cell, 11 runs (20 atoms, 180 k-points): from 13 s (1 step) to 38 s (5 steps) on 16 vCPUs (AMD EPYC), summing to 5.0 min.", "r²SCAN DFPT Γ-point phonons with their ground state, 3 runs (20 atoms, 80 k-points): 56 to 68 s each on 16 vCPUs (AMD EPYC), summing to 3.1 min.", "Together these used 2.2 vCPU-hours."]}}